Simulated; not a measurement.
{"formula": "Ba3MgW2O9", "space_group": "C2", "property": "electronic permittivity and Born charges", "method": {"name": "HSE06 perturbation theory, with the ions held, on the structure from r²SCAN+U (U = 3 eV on W), in its magnetic order", "program": "dft", "known_error": "In our tests of HSE06 on 15 magnetic insulators, beside four in which it gave no value or didn't finish, the electronic permittivity was typically 6% from the measured one, and no crystal's mean error was much over 10%, except in two compounds of Eu, whose values were 20 and 51% too high, but no tested crystal had a moment on a 4d or 5d metal."}, "notes": ["The indices and the reflectance, at normal incidence, hold well below the gap and above the vibrations, and the polarisability is by Clausius and Mossotti's relation. A single permittivity is a mean over directions, and the single index and the reflectance follow from the mean electronic permittivity. The principal indices are listed lowest first, and the birefringence is their spread.", "Tensors have x along a and y in the plane of a and b, and a Born tensor is that of the atom at its site's listed position, with a row for each direction of the field. An element's sites are numbered in the structure's order.", "The structure's stability wasn't tested in HSE06.", "The values leave out spin–orbit coupling.", "The remaining notes are on the crystal's structure and ground state.", "The gap in r²SCAN+U may be too narrow, but a U on Mo or W can also open a gap in a crystal that is really a metal.", "The magnetic orders were compared without spin–orbit coupling, which is strong on W, and can change which is lowest.", "r²SCAN+U can choose the wrong magnetic order, or give one to a crystal that really has none.", "A U can give moments to a compound with one d electron that really has none, as it does the metal SrVO₃, and VO₂, whose ions really pair.", "With a U, an order of the d orbitals can distort a crystal far more than it really does."], "caution": "Some of these results are doubtful; see the notes after them.", "structure": {"cell": {"a": 10.052, "b": 5.722, "c": 7.056, "beta": 90.91}, "sites": [["Ba", "2a", 0, 0, 0], ["Ba", "4c", 0.1667, 0.4935, 0.3391], ["Mg", "2b", 0, 0.9993, 0.5], ["W", "4c", 0.1658, 0.4955, 0.8272], ["O", "2a", 0, 0.4971, 0], ["O", "4c", 0.0864, 0.2503, 0.6745], ["O", "4c", 0.0872, 0.7345, 0.6806], ["O", "4c", 0.1725, 0.9902, 0.3271], ["O", "4c", 0.2472, 0.2667, 0.0014]], "relaxed_in": "r²SCAN+U (U = 3 eV on W)", "starting_structure": "a calculated one from the Alexandria database"}, "values": {"electronic_permittivity": 5.73, "refractive_index": 2.39, "principal_refractive_indices": [2.305, 2.404, 2.47], "birefringence": 0.165, "reflectance_below_the_gap": 0.169, "electronic_polarisability_Å3_per_formula_unit": 29.6, "electronic_permittivity_tensor": [[6.1, 0, -0.05], [0, 5.78, 0], [-0.05, 0, 5.31]], "born_charges_e": [{"site": "Ba1", "mean": 2.69, "tensor": [[3.06, 0, -0.05], [0, 3.25, 0], [0.02, 0, 1.77]]}, {"site": "Ba2", "mean": 2.87, "tensor": [[2.6, 0.07, 0.08], [0.07, 2.63, -0.03], [0.06, -0.01, 3.37]]}, {"site": "Mg", "mean": 3.06, "tensor": [[2.83, 0, 0.08], [0, 2.95, 0], [-0.04, 0, 3.4]]}, {"site": "W", "mean": 5.98, "tensor": [[5.95, -0.72, 0.14], [-0.62, 6.34, -1.37], [0, -0.9, 5.63]]}, {"site": "O1", "mean": -2.51, "tensor": [[-4.09, 0, 1.82], [0, -1.59, 0], [0.56, 0, -1.85]]}, {"site": "O2", "mean": -2.64, "tensor": [[-2.14, -0.58, -0.57], [-0.51, -3.03, -0.81], [-0.58, -0.96, -2.74]]}, {"site": "O3", "mean": -2.73, "tensor": [[-2.25, 0.51, -0.35], [0.61, -3.11, 0.98], [-0.54, 1.12, -2.83]]}, {"site": "O4", "mean": -2.63, "tensor": [[-2.93, -0.17, 0.64], [0.08, -2.02, -0.33], [1.24, -0.12, -2.95]]}, {"site": "O5", "mean": -2.47, "tensor": [[-2.14, 0.87, -0.87], [0.75, -3.12, 1.34], [-0.43, 0.72, -2.15]]}]}, "ground_state": {"method": "r²SCAN+U", "program": "dft", "energy_above_hull_meV_per_atom": 43, "magnetic_order": "antiferromagnetic"}, "notes_on_the_results": {"notes": ["Where the gap without exact exchange is narrow or closed, as it is here, HSE06's electronic permittivity can be far off.", "The remaining notes are on the crystal's structure and ground state.", "The crystal's relaxation began in space group P-3m1 with 15 atoms in the primitive cell, and didn't keep that symmetry.", "The lowest calculated mixture of competing phases rests on the fitted energy of W, with which that metal's compounds are usually off by 0.1 eV for each of its atoms, and seldom by over 0.3. Alloys and other metal-rich compounds of W are left out in r²SCAN+U, and one of them might lower the mixture."]}, "run_times": {"this_property": ["HSE06 single point (30 atoms, 18 k-points, spin-polarised): 17 min on 16 vCPUs (Intel Xeon).", "HSE06 DFPT permittivity and Born charges with their ground state (30 atoms, 18 k-points, further k-points of its own for the field's response, spin-polarised): 24 min on 32 vCPUs (Intel Xeon).", "Together these used 17 vCPU-hours."]}}